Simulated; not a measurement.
{"title": "The residual resistivity of IrAl (CsCl type) with Ir on sites of Al, 11.8 for each 100 of all its sites, which is 24% of its Al sites", "composition, at.%": {"Ir": 61.8, "Al": 38.2}, "the perfect crystal": "IrAl (CsCl type), Pm-3m (221)", "series": ["The residual resistivity of IrAl (CsCl type) with Ir on sites of Al", "The residual resistivity of IrAl (CsCl type) with defects, about 12 for each 100 of all the crystal's sites", "The residual resistivity of aluminides with the other element on sites of Al, about 12 for each 100 of all the crystal's sites"], "method": "The Kubo–Greenwood formula, summed by our own script on the levels and velocities of plane-wave PAW DFT in VASP 6.6.1, in r²SCAN, PBEsol and LDA, all on structures that PBEsol relaxed at 400 eV on 2×2×2 k-points. Each method has one self-consistent run on each cell, on 8 other inequivalent k-points, at 400 eV, with a Gaussian smearing of 0.1 eV and the PBE PAW datasets Al and Ir. The runs have no spin, and no moments were tried. A periodic cell conducts perfectly by itself, so each one's conductivity, as a mean over directions, was summed with an added scattering rate η of 0.1 to 0.5 eV (a Lorentzian's half width), and fitted to 1/(ρ + aη) + cη. The result is the cells' mean ρ, and the extrapolation is our own. The atoms are at rest, so it leaves out phonons, as well as grain boundaries, surfaces, spin–orbit coupling and localisation beyond the cell.", "structures found by": "Three supercells of different shapes each had 106 Ir and 106 Al sites. In each, 25 random Al atoms were replaced by Ir. Each cell was shaken and relaxed on the learned potential PET-MAD, and PBEsol then relaxed its atoms and its cell. The disorder is frozen in, and wasn't annealed. We didn't calculate whether the crystal would hold so much, or would hold it in this form, so a real film may instead have other defects, clusters or a second phase.", "our tests": "We compared about 680 of our results with about 3 defects for each 100 sites, in PBEsol, with the dilute limit by another method and program, which they needn't match exactly. In hosts with ample carriers, about 530 defects with no spin gave a median of 0.99 times that limit, with four fifths between 0.78 and 1.22 times, and all between 0.3 and 2.5. Another 70 weak scatterers, whose limit is under 5 µΩ·cm, gave 0.8 to 2.3 times, and 34 that were run with spin 0.2 to 1.9. In semimetals and other hosts with few carriers, 46 gave 0.1 to 3.3 times. That leaves out the cases that we call unresolved and ten whose guests lay in another place, and no larger amount was compared. The functionals share these errors, so their spread is no bound on them.", "lab check": "This method narrowly passed its lab check on crystals. r²SCAN (or PBEsol, for three with moments) was off by a factor of 1.32 on average, where our limit for passing is 1.35, against the measured residual resistivities of 21 crystals with 2 to 26% of vacancies or solutes. It gave 0.6 to 1.3 times the measured value, but 3.5 times for one nitride whose perfect crystal is unstable. It put in the right order all ten pairs that differ only in amount, and whose measured values differ by over 20%. None had interstitials or exchanged atoms, and none was of NiAl, TiN, Ru, Mo, Rh or Ir.", "doubts": ["Spin–orbit coupling, which these values lack, raised the resistivity of a lone defect of their sort by 40% in our other runs.", "Some of these results are doubtful; see the notes after them."], "results": {"r²SCAN": {"the residual resistivity, in µΩ·cm": 200, "the same from each cell alone, µΩ·cm": [185, 199, 215], "the same from η of 0.2 to 0.6 eV, µΩ·cm": 197, "the same for the perfect crystal, which should give zero, µΩ·cm": 1.2, "states at the Fermi level, per eV and atom": 0.43, "the perfect crystal's states there": 0.18}, "PBEsol": {"the residual resistivity, in µΩ·cm": 191, "the same from each cell alone, µΩ·cm": [178, 190, 204], "the same from η of 0.2 to 0.6 eV, µΩ·cm": 188, "the same for the perfect crystal, which should give zero, µΩ·cm": 2.0, "states at the Fermi level, per eV and atom": 0.47, "the perfect crystal's states there": 0.19}, "LDA": {"the residual resistivity, in µΩ·cm": 187, "the same from each cell alone, µΩ·cm": [176, 187, 200], "the same from η of 0.2 to 0.6 eV, µΩ·cm": 185, "the same for the perfect crystal, which should give zero, µΩ·cm": 2.2, "states at the Fermi level, per eV and atom": 0.48, "the perfect crystal's states there": 0.19}}, "the methods' range, as % of their mean": 7, "the resistivity over the number of defects for each 100 of all the sites, µΩ·cm": {"r²SCAN": 17, "PBEsol": 16, "LDA": 16}, "the relaxed cells, in PBEsol": {"density, g/cm³": 15.6, "the perfect crystal's density, g/cm³": 13.6, "swelling over the perfect crystal with as many sites, % by volume (unsure by 0.5 points or more)": 2.9, "the largest principal strain of any cell against the perfect crystal, at equal volumes, % (unsure by up to 2 points)": 12.2, "rms move of the atoms from their sites, Å": 0.18, "shortest and typical distance from an atom of the first element to the nearest of the second, Å": {"Al–Al": [2.68, 2.82], "Al–Ir": [2.47, 2.54], "Ir–Ir": [2.51, 2.67]}}, "the first cell": {"vectors, Å": [[-0.025, -11.4, 5.691], [3.377, -5.702, -11.4], [16.955, 2.885, 2.853]], "atoms, Å": [["Al", 5.23, -9.79, -7.07], ["Al", 5.11, -15.66, -4.13], ["Al", 5.17, -12.67, -4.05], ["Al", 5.1, -10.05, -1.49], ["Al", 5.01, -10.07, 1.33], ["Al", 4.89, -10.1, 4.22], ["Al", 5.09, -7.2, -4.26], ["Al", 5.08, -7.11, -1.45], ["Al", 4.98, -7.14, 1.3], ["Al", 4.92, -7.15, 4.25], ["Al", 5.12, -4.3, -7.11], ["Al", 5.04, -4.29, 1.21], ["Al", 8.44, -9.93, -7.12], ["Al", 4.95, -12.86, 1.4], ["Al", 5.04, -1.44, 1.25], ["Al", 8.36, -15.7, -4.31], ["Al", 8.36, -12.85, -4.25], ["Al", 8.53, -12.92, -1.29], ["Al", 8.54, -9.86, -4.29], ["Al", 8.44, -9.85, -1.38], ["Al", 8.42, -9.9, 1.61], ["Al", 8.63, -7.06, -7.0], ["Al", 8.59, -7.03, -1.46], ["Al", 8.41, -7.09, 1.51], ["Al", 8.31, -7.21, 4.29], ["Al", 8.54, -4.28, -6.9], ["Al", 8.65, -4.22, -1.55], ["Al", 8.5, -4.22, 1.49], ["Al", 8.6, -1.28, -1.44], ["Al", 11.84, -7.21, -7.37], ["Al", 8.46, -9.94, 6.95], ["Al", 11.79, -12.67, -1.49], ["Al", 11.72, -10.15, -4.22], ["Al", 11.9, -9.98, 1.29], ["Al", 11.98, -9.91, 4.22], ["Al", 11.94, -7.22, -4.26], ["Al", 11.88, -7.25, -1.36], ["Al", 11.94, -7.16, 1.4], ["Al", 11.98, -7.08, 4.29], ["Al", 15.31, -12.7, -4.35], ["Al", 11.9, -4.27, -7.34], ["Al", 12.07, -4.25, -4.3], ["Al", 11.95, -4.29, -1.34], ["Al", 11.88, -4.31, 1.44], ["Al", 11.9, -4.32, 4.37], ["Al", 11.95, -1.34, -1.47], ["Al", 11.82, -1.43, 1.4], ["Al", 15.1, -7.19, -7.08], ["Al", 11.85, 1.55, 1.43], ["Al", 15.22, -12.84, -1.52], ["Al", 15.27, -9.96, -1.55], ["Al", 15.28, -9.9, 1.41], ["Al", 15.24, -9.93, 4.44], ["Al", 15.05, -7.24, -4.36], ["Al", 15.17, -7.13, -1.42], ["Al", 15.25, -7.07, 1.45], ["Al", 15.3, -7.1, 4.3], ["Al", 15.36, -7.09, 7.22], ["Al", 15.2, -4.21, -7.12], ["Al", 15.08, -4.27, -4.35], ["Al", 15.08, -4.27, -1.37], ["Al", 15.19, -4.15, 1.53], ["Al", 15.33, -4.06, 4.34], ["Al", 15.18, -1.46, -4.34], ["Al", 15.13, -1.34, -1.26], ["Al", 18.6, -4.33, -7.16], ["Al", 18.63, -12.72, -1.4], ["Al", 18.46, -10.07, 1.36], ["Al", 1.54, -12.9, 1.32], ["Al", 18.49, -7.07, -1.57], ["Al", 1.53, -9.95, -1.47], ["Al", 1.62, -9.95, 1.39], ["Al", 1.68, -9.95, 4.27], ["Al", 18.45, -4.29, -4.18], ["Al", 1.57, -7.17, -1.49], ["Al", 1.72, -7.17, 1.41], ["Al", 5.21, -12.77, -7.1], ["Al", 1.65, -4.38, -1.51], ["Al", 1.8, -4.22, 1.52], ["Al", 1.64, -1.35, -1.41], ["Al", 5.14, -7.06, -9.77], ["Ir", 3.63, -11.32, -8.48], ["Ir", 3.47, -5.66, -11.33], ["Ir", 3.66, -14.14, -5.62], ["Ir", 3.39, -14.23, -2.79], ["Ir", 5.07, -12.65, -1.35], ["Ir", 3.6, -11.31, -5.68], ["Ir", 5.12, -9.88, -4.08], ["Ir", 3.17, -11.36, -2.87], ["Ir", 3.07, -11.46, -0.08], ["Ir", 3.23, -11.45, 2.8], ["Ir", 3.35, -8.52, -8.5], ["Ir", 5.15, -7.11, -7.2], ["Ir", 3.35, -8.53, -5.71], ["Ir", 3.17, -8.57, -2.93], ["Ir", 3.37, -8.62, -0.1], ["Ir", 3.33, -8.59, 2.79], ["Ir", 3.19, -5.73, -8.49], ["Ir", 3.45, -5.74, -5.72], ["Ir", 5.04, -4.22, -4.12], ["Ir", 3.34, -5.79, -2.9], ["Ir", 5.02, -4.2, -1.48], ["Ir", 3.24, -5.75, -0.09], ["Ir", 3.4, -5.69, 2.8], ["Ir", 3.37, -2.9, -5.75], ["Ir", 3.11, -2.88, -2.88], ["Ir", 5.0, -1.59, -1.44], ["Ir", 3.16, -2.85, -0.06], ["Ir", 3.24, -0.01, 0.03], ["Ir", 6.7, -14.25, -5.66], ["Ir", 6.84, -14.23, -2.73], ["Ir", 6.83, -11.31, -5.66], ["Ir", 6.99, -11.33, -2.79], ["Ir", 6.96, -11.43, 0.06], ["Ir", 6.67, -11.46, 2.85], ["Ir", 8.43, -9.88, 4.27], ["Ir", 7.0, -8.5, -8.55], ["Ir", 6.91, -8.43, -5.65], ["Ir", 8.63, -6.9, -4.29], ["Ir", 6.95, -8.43, -2.86], ["Ir", 6.71, -8.53, -0.01], ["Ir", 6.51, -8.6, 2.84], ["Ir", 6.47, -8.58, 5.67], ["Ir", 11.72, -12.9, -4.33], ["Ir", 7.0, -5.68, -8.44], ["Ir", 6.71, -5.66, -5.61], ["Ir", 8.63, -4.26, -4.28], ["Ir", 6.79, -5.66, -2.84], ["Ir", 6.94, -5.64, -0.05], ["Ir", 6.48, -5.74, 2.79], ["Ir", 8.38, -4.45, 4.05], ["Ir", 6.75, -2.79, -5.62], ["Ir", 8.6, -1.6, -4.15], ["Ir", 6.8, -2.83, -2.84], ["Ir", 6.95, -2.8, -0.12], ["Ir", 8.5, -1.34, 1.45], ["Ir", 6.59, -2.86, 2.73], ["Ir", 6.7, -0.01, -0.08], ["Ir", 10.0, -14.28, -2.87], ["Ir", 9.91, -11.43, -5.73], ["Ir", 9.95, -11.41, -2.83], ["Ir", 11.81, -10.05, -1.36], ["Ir", 9.94, -11.32, 0.05], ["Ir", 10.24, -11.34, 2.86], ["Ir", 10.29, -8.57, -5.74], ["Ir", 10.17, -8.53, -2.84], ["Ir", 10.06, -8.52, 0.03], ["Ir", 10.3, -8.53, 2.85], ["Ir", 10.29, -8.48, 5.64], ["Ir", 10.02, -5.68, -8.64], ["Ir", 10.52, -5.69, -5.72], ["Ir", 10.51, -5.69, -2.88], ["Ir", 10.18, -5.69, 0.03], ["Ir", 10.36, -5.74, 2.88], ["Ir", 10.45, -2.86, -5.68], ["Ir", 11.95, -12.55, 1.29], ["Ir", 10.54, -2.84, -2.91], ["Ir", 10.23, -2.83, -0.03], ["Ir", 10.3, -2.9, 2.83], ["Ir", 10.34, 0.07, -0.05], ["Ir", 13.56, -14.2, -2.93], ["Ir", 13.41, -11.43, -5.73], ["Ir", 15.19, -10.05, -4.48], ["Ir", 13.54, -11.42, -2.92], ["Ir", 13.81, -11.36, -0.07], ["Ir", 13.71, -11.33, 2.85], ["Ir", 13.3, -8.67, -5.74], ["Ir", 13.57, -8.64, -2.87], ["Ir", 13.67, -8.56, -0.03], ["Ir", 13.64, -8.51, 2.85], ["Ir", 13.56, -8.51, 5.75], ["Ir", 13.69, -5.66, -8.61], ["Ir", 13.5, -5.73, -5.77], ["Ir", 13.53, -5.74, -2.83], ["Ir", 13.56, -5.7, 0.05], ["Ir", 13.61, -5.65, 2.89], ["Ir", 13.85, -5.65, 5.73], ["Ir", 18.75, -9.81, -4.13], ["Ir", 13.51, -2.82, -5.81], ["Ir", 13.55, -2.8, -2.86], ["Ir", 13.5, -2.81, 0.07], ["Ir", 15.26, -1.27, 1.63], ["Ir", 13.4, -2.78, 2.9], ["Ir", 15.25, -1.36, 4.29], ["Ir", 13.43, 0.06, 0.1], ["Ir", 15.27, 1.34, 1.54], ["Ir", 13.34, 0.03, 2.89], ["Ir", 16.91, -14.2, -2.84], ["Ir", 16.95, -11.36, -2.88], ["Ir", 18.67, -9.96, -1.55], ["Ir", 16.79, -11.4, -0.04], ["Ir", 16.67, -11.43, 2.89], ["Ir", 16.93, -8.51, -5.67], ["Ir", 18.62, -7.11, -4.3], ["Ir", 16.78, -8.54, -2.92], ["Ir", 16.88, -8.51, -0.05], ["Ir", 16.89, -8.51, 2.86], ["Ir", 16.96, -8.5, 5.74], ["Ir", 16.68, -5.77, -5.69], ["Ir", 16.62, -5.71, -2.89], ["Ir", 18.49, -4.14, -1.52], ["Ir", 16.8, -5.64, -0.02], ["Ir", 16.87, -5.63, 2.87], ["Ir", 16.99, -5.62, 5.74], ["Ir", 16.91, -2.87, -5.7], ["Ir", 18.53, -1.39, -4.16], ["Ir", 16.57, -2.84, -2.82], ["Ir", 1.58, -4.42, -4.44], ["Ir", 16.75, -2.82, 0.01], ["Ir", 17.11, -2.76, 2.9], ["Ir", 17.05, 0.03, 0.08], ["Ir", 17.19, 0.04, 2.91]]}, "notes_on_the_results": {"doubts": ["A cell changed its shape by 12%, which a film's surroundings might not allow. So it may no longer have the named structure."]}, "run_times": ["relaxations with the learned potential PET-MAD, and not DFT, 4 runs (212 atoms): 33 to 1,843 s each on 4 vCPUs (AMD EPYC).", "PBEsol relaxation, in VASP, 7 runs (212 atoms): 541 to 6,717 s each on 32 vCPUs (AMD EPYC, Intel Xeon).", "r²SCAN single point with optical matrix elements, in VASP, 6 runs (212 atoms): 1,702 to 4,524 s each on 32 vCPUs (AMD EPYC).", "PBEsol single point with optical matrix elements, in VASP, 6 runs (212 atoms): 1,143 to 5,025 s each on 32 vCPUs (AMD EPYC, Intel Xeon).", "LDA single point with optical matrix elements, in VASP, 6 runs (212 atoms): 776 to 2,750 s each on 32 vCPUs (AMD EPYC, Intel Xeon)."]}